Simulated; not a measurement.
{"formula": "Cs2CO3", "space_group": "P2_1/c", "property": "relaxed structure and ground state", "method": {"name": "optB88-vdW", "program": "VASP 6.6.1", "in_general": "The crystal is relaxed with density functional theory in VASP, a plane-wave PAW code, using optB88-vdW, a nonlocal van der Waals functional, with spin. DFT starts from a learned potential's guess (PET-MAD or PET-OMat) where that lies near the starting structure, and from the starting structure too where the guess goes far. A few collinear magnetic orders are tried wherever a moment survives, and the relaxation keeps the starting symmetry unless such an order lowers it. All this is at 0 K, for perfectly ordered crystals, without zero-point energy, spin–orbit coupling or a Hubbard U. VASP gives the energies, forces and stresses, and our own optimiser moves the atoms and the cell, with the stress corrected for the finite cutoff."}, "structure": {"cell": {"a": 6.151, "b": 10.355, "c": 7.88, "beta": 97.77}, "sites": [["Cs", "4e", 0.2397, 0.2143, 0.4776], ["Cs", "4e", 0.257, 0.5841, 0.3137], ["C", "4e", 0.2585, 0.5783, 0.74], ["O", "4e", 0.1119, 0.6217, 0.8302], ["O", "4e", 0.2395, 0.0375, 0.1738], ["O", "4e", 0.4254, 0.6499, 0.7134]], "relaxed_in": "optB88-vdW", "starting_structure": "a calculated one from the Materials Project", "before_relaxation": {"space_group": "P2_1/c", "cell": {"a": 6.166, "b": 10.399, "c": 7.989, "beta": 97.02}, "sites": [["Cs", "4e", 0.2385, 0.2163, 0.4773], ["Cs", "4e", 0.2582, 0.5834, 0.3183], ["C", "4e", 0.2542, 0.5803, 0.7367], ["O", "4e", 0.0982, 0.6262, 0.8141], ["O", "4e", 0.2415, 0.0364, 0.1774], ["O", "4e", 0.4234, 0.6504, 0.7154]]}}, "values": {"volume_Å3_per_atom": 20.72, "density_g_per_cm3": 4.35, "formation_energy_eV_per_atom": -1.927, "band_gap_eV": 3.51, "least_direct_gap_eV": 3.51, "magnetic_order": "none"}, "notes_on_the_results": {"notes": ["Relaxed Cs₂CO₃: space group P2_1/c, 24 atoms in the primitive cell, 20.72 Å³ per atom, 4.35 g/cm³", "Neighbours: Cs1 has 6 O (5 at 2.96 to 3.05 and 1 at 3.47 Å) [1 more O at 3.72 Å]. Cs2 has 9 O (8 at 3.08 to 3.25 and 1 at 3.81 Å), 4 C at 3.36 to 3.56 Å and 2 Cs at 3.81 and 3.91 Å [1 more O at 4.30 Å]. C has 3 O (1 at 1.30 and 2 at 1.31 Å) and 1 Cs at 3.36 Å. O1 has 1 C at 1.30 Å and 6 Cs at 2.96 to 3.81 Å. O2 has 1 C at 1.31 Å and 5 Cs at 3.00 to 3.12 Å. O3 has 1 C at 1.31 Å and 5 Cs at 3.04 to 3.25 Å.", "DFT ends in this structure from the starting structure.", "Formation energy: −1.927 eV per atom, from bcc Cs (space group Im-3m), graphite (space group P6_3/mmc) and O₂ molecules.", "Magnetism: no moments survive from a start with parallel spins.", "Band gap (optB88-vdW): 3.51 eV, direct, at Γ. The valence bands are as high at a point near k = (0.16, 0, −0.23), to within 0.01 eV. Here k is in the reciprocal axes of the conventional cell."]}, "run_times": {"this_calculation": ["The learned potential PET-MAD, first guess at the structure, which DFT may not use (24 atoms): 13 s on 4 vCPUs (Intel Xeon).", "VASP, optB88-vdW single point, 4 runs (24 atoms): from 66 s (12 k-points, spin-polarised, light settings) to 3.3 min (40 k-points) on 32 vCPUs, summing to 8.2 min.", "The learned potential PET-OMat, finite-difference Hessian to precondition DFT's relaxation, 3 runs (24 atoms): 9 to 19 s each on 4 vCPUs, summing to 41 s.", "VASP, optB88-vdW relaxation, 3 runs (24 atoms): from 3.6 min (12 k-points, 3 steps) to 23 min (12 k-points, 26 steps) on 32 vCPUs, summing to 31 min.", "VASP, optB88-vdW single point with band energies (24 atoms, 24 k-points, bands at 91 k-points): 12 min on 32 vCPUs (Intel Xeon).", "Together these used 28 vCPU-hours."]}}